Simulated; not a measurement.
{"fragment": "CH3N(CH3)CHCH2", "formula": "C4H9N", "face": "NiAl(100)", "about": "Part of a network of reactions for the thermal atomic layer deposition of NiAl on itself. The slab was cut from the crystal at rev-vdW-DF2's lattice (a = 2.881 Å), and is 8.6 Å thick, with its lowest 57% of atoms held and Al outermost. In rev-vdW-DF2 its surface energy is 26% above that of the lowest face that was tried, (110), at chemical potentials midway between those of the film's equilibria with its two neighbouring solids. In rev-vdW-DF2's tests of this slab with Cl, CO and an adatom, a finer k-mesh than the energies' moved an energy of adsorption by up to 0.02 eV (1.4%), a wider cell (where the site was the same) by 0.007 eV (0.4%), and more held layers by 0.03 eV (1.9%), where the percentages are of those energies' mean size.", "method": "Plane-wave PAW DFT. rev-vdW-DF2 made the structures and vibrations, from starts that learned potentials proposed, and r²SCAN+rVV10, optB88-vdW and RPBE are single points on those structures. optB88-vdW is close kin to rev-vdW-DF2, so their agreement shows little, and RPBE has no dispersion, so it binds large fragments too weakly. A star marks what is adsorbed. Each fragment is alone in its cell on a clean face, where a film that grows is crowded and rough. Energies are electronic, with no zero-point energy unless they say so. The slab is Al48Ni36, with its lowest 48 atoms held, in a cell of 1.00 nm² by 25 Å, with a dipole correction. Its k-mesh is 2×2 shifted for structures and 3×3 shifted for energies, which are extrapolated from a Gaussian smearing of 0.2 eV. Each energy had a search for lower electronic states. rev-vdW-DF2's also tested for a magnet, and the other methods have spin only where it found one. Free molecules and solids were relaxed in rev-vdW-DF2 too, in cells and meshes of their own, and each method has one cutoff for them and the slab. Atoms count as bonded within 1.22 times the sum of their covalent radii plus 0.1 Å, and hollows of different stacking aren't told apart. Wavenumbers are with the slab held still, so by the reduced mass the stretch of a bond to one of its atoms is too low, by up to about half where that atom is much the lighter.", "search": "The learned potential PET-MAD relaxed 112 starts, which were made by docking it at random sites. It then tried 96 changes to the lowest. Another learned potential relaxed 144 more starts. DFT relaxed 2 of the proposed structures.", "known_errors": ["Against 9 binding energies of H, O and small molecules on Ru, Rh and Ir, derived from measurements, the mean absolute error was 0.33 eV (29% of the mean size) in rev-vdW-DF2, 0.49 (43%) in r²SCAN+rVV10, 0.33 (29%) in optB88-vdW and 0.29 (25%) in RPBE. In rev-vdW-DF2, all of them were too strong. RPBE's error is mostly that of NH₃ and two alkanes, which it binds too weakly or not at all. In rev-vdW-DF2, 7 differences between them of over 0.2 eV (0.61 on average) were 25% off, and 100% had the right sign. So rev-vdW-DF2 missed our pass mark (0.2 eV and 25%, with differences under 50% off and 85% right in sign). Trends between faces are barely tested. No measured case had a halogen, a precursor or a large ligand, or was on Mo or a compound.", "A random 75 early fragments were searched again, about three times as hard and from another seed. In rev-vdW-DF2 that found a state over 0.1 eV lower (3% of a mean formation energy) in 6 of them, by at most 0.8 eV. The larger ones among them had had about 50 to 65 starts on PET-MAD, where later ones have 112."], "first_starts_that_became_something_else_on_PET-MAD": {"CH3N(CH3)CHCH* + H*": 1}, "adsorption_energy_eV": {"reaction": "CH3N(CH3)CHCH2(g) → CH3N(CH3)CHCH2*", "rev-vdW-DF2": -2.42, "r²SCAN+rVV10": -2.64, "optB88-vdW": -2.5, "RPBE": -1.23, "range": "1.41 eV, 64% of their mean size (0.22 eV without RPBE)", "signs": "agree"}, "formation_energy_eV": {"reaction": "4 CH4(g) + NH3(g) → CH3N(CH3)CHCH2* + 5 H2(g)", "rev-vdW-DF2": 1.99, "r²SCAN+rVV10": 2.33, "optB88-vdW": 1.87, "RPBE": 3.83, "range": "1.96 eV, 78% of their mean size (0.46 eV without RPBE)", "signs": "agree"}, "desorption": {"about": "Whole, by detailed balance with an ideal gas, assuming that every collision sticks with no barrier, on 15 sites a nm². It may react sooner. The adsorbate's atoms vibrate harmonically on a rigid slab, with imaginary modes and those under 50 cm⁻¹ raised to that, which understates the entropy of what is loosely bound.", "°C": [200, 300, 400], "rev-vdW-DF2_zero_point_change_on_adsorbing_eV": 0.03, "free_energy_of_adsorption_at_10_Pa_eV": {"rev-vdW-DF2": [-0.94, -0.63, -0.33], "r²SCAN+rVV10": [-1.16, -0.86, -0.55], "optB88-vdW": [-1.02, -0.72, -0.41], "RPBE": [0.25, 0.56, 0.86]}, "log10_rate_constant_per_s": {"rev-vdW-DF2": [-6.0, -1.6, 1.4], "r²SCAN+rVV10": [-8.4, -3.6, -0.2], "optB88-vdW": [-6.9, -2.4, 0.8], "RPBE": [6.6, 8.8, 10.3], "range": [15.0, 12.4, 10.5], "range_without_RPBE": [2.4, 2.0, 1.6]}}, "in_rev-vdW-DF2": {"bonded": "C to 1 Al (×2); N to 1 Al", "bonds_to_the_slab_Å": {"C1–Al(s)": [2.03], "C4–Al(s)": [2.07], "N6–Al(s)": [2.09]}, "own_bonds_Å": {"C1–C4": 1.54, "C4–N6": 1.55, "N6–C7": 1.49, "N6–C11": 1.49}, "bader_charge_e": -1.53, "bader_charges_e": {"C1": -0.63, "C4": -0.35, "N6": -1.12, "C7": 0.29, "C11": 0.27}, "work_function_eV": {"clean": 4.22, "with_it": 3.47}, "largest_move_of_a_slab_atom_Å": 0.18, "wavenumbers_cm-1": "90 124 165 214 224 287 313 350 385 454 468 484 558 598 718 891 955 967 987 1069 1082 1099 1149 1160 1188 1317 1370 1379 1407 1416 1426 1436 1447 2892 2909 2912 2916 2949 2979 2985 3006 3010", "poses_and_their_eV_above_it_on_the_structures_mesh": [["C to 1 Al (×2); N to 1 Al", 0.0], ["C to 2 Al; H to 1 Al; C to 1 Al; N to 1 Al", 0.46]], "structure_Å": "C1 0.00 0.00 2.01; H2 0.58 0.85 2.39; H3 0.18 -0.82 2.72; C4 -1.46 0.49 1.96; H5 -1.66 1.16 2.82; N6 -2.56 -0.61 2.05; C7 -2.15 -1.79 2.84; H8 -1.84 -1.49 3.85; H9 -2.99 -2.49 2.89; H10 -1.31 -2.31 2.35; C11 -3.72 -0.01 2.77; H12 -4.57 -0.71 2.75; H13 -4.01 0.93 2.29; H14 -3.43 0.20 3.82; Al(s) 0.72 -0.32 0.13; Al(s) -1.63 1.38 0.10; Al(s) -3.09 -1.04 0.08"}, "run_times": ["a search for a fragment's poses with the learned potential PET-MAD (98 atoms): 616 s on 16 vCPUs (AMD EPYC).", "relaxations with a learned potential, and not DFT (98 atoms): 23 s on one shared H100.", "rev-vdW-DF2 relaxation of a slab, 3 runs (84 to 98 atoms): 50 to 66 s each on 16 vCPUs (AMD EPYC, Intel Xeon).", "rev-vdW-DF2 single point on a slab, with a search for lower electronic states, 3 runs (84 to 98 atoms): 25 to 516 s each on 16 vCPUs (AMD EPYC, Intel Xeon).", "r²SCAN+rVV10 single point on a slab, with a search for lower electronic states, 2 runs (84 to 98 atoms): 99 to 214 s each on 16 vCPUs (AMD EPYC, Intel Xeon).", "optB88-vdW single point on a slab, with a search for lower electronic states, 2 runs (84 to 98 atoms): 37 to 55 s each on 16 vCPUs (AMD EPYC, Intel Xeon).", "RPBE single point on a slab, with a search for lower electronic states, 2 runs (84 to 98 atoms): 58 to 102 s each on 16 vCPUs (Intel Xeon).", "rev-vdW-DF2 force constants of an adsorbate by finite differences in the DFT code, 3 runs (98 atoms): 440 to 887 s each on 16 vCPUs (AMD EPYC, Intel Xeon)."]}